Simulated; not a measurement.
{"material": "amorphous As₂₇Se₄₃S₃₀", "nominal_atomic_percent": {"As": 27.0, "S": 30.0, "Se": 43.0}, "how_its_cells_were_made": "A learned potential (a NEP) cooled 6 melts of about 100 atoms (starting temperature 1200 K) at 0.7 K/ps, under 0.3 GPa, and another, PET-MAD, annealed them. VASP, in r²SCAN+rVV10 without spin, then relaxed each glass's atoms and volume at 0 K. The melts were cooled under a load, which was chosen to bring six trial glasses near their measured densities. So fast a quench leaves more disorder than a real glass has, and the composition may really crystallise or unmix.", "cell": "Number 5 of 6. One cell's values scatter about the glass's.", "atoms_in_the_cell": {"As": 26, "S": 29, "Se": 42}, "structure": {"method": "A learned potential's quench, last relaxed in r²SCAN+rVV10 by our DFT code.", "cubic_cell_side_angstrom": 13.807, "positions_angstrom": {"As": [[0.69, 2.71, 6.8], [4.62, 10.96, 3.46], [7.83, 9.81, 10.17], [9.5, 12.55, 13.31], [5.59, 1.18, 1.48], [4.19, 12.01, 6.95], [4.01, 7.8, 11.19], [10.67, 9.84, 3.58], [12.08, 7.07, 1.28], [6.26, 12.21, 12.19], [10.34, 9.1, 12.41], [11.16, 1.02, 6.16], [3.71, 10.26, 0.11], [8.19, 7.15, 0.44], [4.3, 6.9, 7.66], [9.38, 12.93, 8.94], [3.96, 2.8, 9.5], [12.88, 4.93, 9.0], [0.07, 0.29, 11.29], [6.4, 4.25, 1.21], [9.94, 5.4, 11.5], [13.39, 10.85, 5.23], [0.93, 12.27, 8.31], [7.41, 2.17, 8.31], [9.06, 12.56, 4.68], [11.36, 0.86, 2.76]], "S": [[8.58, 3.23, 6.67], [6.97, 5.9, 5.32], [13.6, 11.23, 9.97], [1.68, 12.57, 2.15], [9.81, 11.81, 2.71], [8.97, 4.23, 3.08], [1.15, 4.26, 8.42], [5.49, 3.02, 2.86], [6.92, 8.08, 9.04], [2.94, 11.27, 8.67], [2.58, 12.36, 0.3], [11.18, 10.54, 5.68], [12.03, 3.08, 2.59], [7.88, 0.84, 1.7], [12.24, 2.94, 6.83], [8.83, 9.36, 0.32], [4.51, 13.57, 11.83], [8.73, 3.68, 10.73], [3.58, 10.37, 5.39], [2.81, 13.73, 6.39], [6.09, 11.24, 10.12], [2.04, 4.01, 1.14], [10.62, 11.27, 11.77], [10.75, 3.7, 4.07], [1.56, 5.87, 0.4], [10.92, 0.51, 13.3], [1.2, 0.5, 9.32], [13.38, 7.09, 6.38], [12.38, 5.24, 0.03]], "Se": [[12.8, 0.19, 4.58], [5.06, 0.65, 9.82], [0.58, 7.04, 2.01], [12.45, 8.96, 13.59], [5.35, 4.57, 10.45], [7.81, 6.53, 11.95], [8.06, 5.33, 7.15], [5.52, 2.63, 13.39], [13.4, 6.59, 10.66], [5.2, 2.67, 7.43], [2.61, 7.6, 9.23], [3.08, 7.03, 5.58], [7.74, 0.68, 3.91], [9.2, 10.63, 8.31], [3.16, 9.41, 2.26], [12.5, 13.61, 0.88], [13.03, 9.98, 2.98], [4.95, 6.03, 1.89], [11.26, 6.92, 6.2], [8.51, 6.27, 3.77], [7.74, 13.78, 7.34], [8.0, 0.06, 11.95], [2.32, 0.75, 2.94], [0.86, 11.84, 11.83], [10.31, 4.51, 13.71], [12.36, 3.25, 10.73], [11.61, 13.33, 7.97], [6.68, 9.66, 3.42], [12.12, 8.29, 9.54], [3.18, 4.75, 4.97], [5.66, 8.91, 7.35], [3.9, 5.5, 12.06], [1.75, 1.71, 12.28], [2.26, 8.79, 12.6], [0.43, 9.17, 6.71], [0.65, 2.44, 0.48], [3.97, 0.54, 4.6], [5.9, 7.87, 0.74], [10.39, 7.16, 8.53], [0.97, 4.05, 4.77], [10.4, 2.32, 9.94], [7.58, 10.68, 5.34]]}}, "density": {"method": "The volume that VASP's r²SCAN+rVV10 gave after the learned potential's quench.", "known_error": "It was about 4% under the measured density in 32 chalcogenide glasses and films.", "g_per_cm3": 3.91}, "thermal_conductivity": {"method": "Calculated by the harmonic theory of Allen and Feldman, in r²SCAN+rVV10 without spin, by our plane-wave PAW DFT code. That relaxed the cell's atoms again at its volume, to 0.003 eV/Å, and found its force constants by perturbation theory, at 300 eV and Γ. They were interpolated to 4×4×4 wavevectors, with the long-ranged forces of the Born charges. A mode's diffusivity sums its couplings to the others by the heat flux, and we gave that sum's delta function a Gaussian's standard deviation of 0.45 meV, which is four spacings of the lower half of the modes. The modes have Bose–Einstein statistics, and the structure is frozen at every temperature. Anharmonicity, the long free paths of sound waves, any electrons' heat and a film's interfaces are left out.", "known_error": "It usually reads low, and it failed its check on changes. For about 35 chalcogenide glasses and films at room temperature, it gave a median of about 0.75 of the measured value, and 0.6 to 1.15 for eight in ten. Most bulk selenides read about 0.7, as did Ge₂Sb₂Te₅, the best-measured film, while one laboratory's films and two Te-rich glasses mostly read high. It followed the changes among bulk Ge–Ga–Se glasses, but among like tellurides it did worse than assuming none. Other temperatures are unchecked, and many such glasses soften or crystallise below 600 K.", "at_300_k_w_per_m_k": 0.164, "along_x_y_and_z_at_300_k_w_per_m_k": [0.141, 0.174, 0.177], "by_temperature_w_per_m_k": {"100 K": 0.15, "150 K": 0.158, "200 K": 0.161, "250 K": 0.163, "300 K": 0.164, "400 K": 0.165, "500 K": 0.166, "600 K": 0.166}}, "dielectric_response": {"method": "Perturbation theory in r²SCAN+rVV10 by our DFT code, on one shifted k-point, with the ions' part from the harmonic modes at Γ. One soft mode can dominate that part in a cell.", "known_error": "These weren't checked against measurements, and defect levels in a quenched cell's gap can inflate them. In 99 chalcogenide cells the electronic constant was a median 6% above that of a method in VASP, and the static one 9%.", "electronic_dielectric_constant": 7.53, "static_dielectric_constant": 9.25, "mean_born_charges_e": {"As": 1.79, "S": -0.87, "Se": -0.51}}, "run_times": ["r²SCAN+rVV10 relaxation, perturbation theory with a field and Allen–Feldman sums in our DFT code (97 atoms): 658 s on 16 vCPUs (AMD EPYC)."]}